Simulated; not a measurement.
{"formula": "CuMg2InS4", "space_group": "I-42m", "property": "electronic permittivity and Born charges", "method": {"name": "HSE06 perturbation theory, with the ions held, on the structure from r²SCAN", "program": "dft", "known_error": "In our tests of HSE06 on 19 crystals without moments, the electronic permittivity was typically 2% from the measured one, and at worst 35% too low."}, "notes": ["Those differ slightly, which adds to the error of any difference between the runs, and can by itself fail a check.", "The indices and the reflectance, at normal incidence, hold well below the gap and above the vibrations, and the polarisability is by Clausius and Mossotti's relation. A single permittivity is a mean over directions, and the single index and the reflectance follow from the mean electronic permittivity. The principal indices are listed lowest first, and the birefringence is their spread.", "Tensors have x along a and y in the plane of a and b, and a Born tensor is that of the atom at its site's listed position, with a row for each direction of the field.", "The structure's stability wasn't tested in HSE06.", "The remaining notes are on the crystal's structure and ground state.", "r²SCAN puts Cu's and Ag's filled d levels too high, so such a compound's gap is typically 0.6 to 1.1 eV too narrow, and can close."], "structure": {"cell": {"a": 5.609, "c": 11.159}, "sites": [["Cu", "2a", 0, 0, 0], ["Mg", "4d", 0, 0.5, 0.25], ["In", "2b", 0, 0, 0.5], ["S", "8i", 0.2385, 0.2385, 0.1223]], "relaxed_in": "r²SCAN", "starting_structure": "a calculated one, made by putting other elements into a structure from the Materials Project or the Crystallography Open Database and relaxing it with the learned potential PET-OMat"}, "values": {"electronic_permittivity": 4.95, "refractive_index": 2.22, "principal_refractive_indices": [2.178, 2.247, 2.247], "birefringence": 0.069, "reflectance_below_the_gap": 0.144, "electronic_polarisability_Å3_per_formula_unit": 23.8, "electronic_permittivity_tensor": [[5.05, 0, 0], [0, 5.05, 0], [0, 0, 4.75]], "born_charges_e": [{"site": "Cu", "mean": 0.79, "tensor": [[0.84, 0, 0], [0, 0.84, 0], [0, 0, 0.69]]}, {"site": "Mg", "mean": 1.94, "tensor": [[1.82, -0.2, 0], [0.2, 1.82, 0], [0, 0, 2.18]]}, {"site": "In", "mean": 2.77, "tensor": [[2.9, 0, 0], [0, 2.9, 0], [0, 0, 2.5]]}, {"site": "S", "mean": -1.86, "tensor": [[-1.84, -0.07, 0.32], [-0.07, -1.84, 0.32], [0.18, 0.18, -1.89]]}]}, "ground_state": {"method": "r²SCAN", "program": "dft", "energy_above_hull_meV_per_atom": 28, "magnetic_order": "none"}, "run_times": {"this_property": ["HSE06 single point (8 atoms, 32 k-points): 9 s on 16 vCPUs (AMD EPYC).", "HSE06 DFPT permittivity and Born charges with their ground state (8 atoms, 32 k-points): 5.9 min on 16 vCPUs (AMD EPYC).", "HSE06 DFPT permittivity and Born charges with their ground state (8 atoms, 5×5×5 k-mesh, 6×6×6 k-mesh for the field's response in a reduced basis, 3×3×3 k-mesh for the exact exchange in that response): 8.8 min on 32 vCPUs (AMD EPYC).", "r²SCAN DFPT permittivity and Born charges with their ground state (8 atoms, 32 k-points): 2.9 min on 4 vCPUs (Intel Xeon).", "r²SCAN DFPT permittivity and Born charges with their ground state (8 atoms, 5×5×5 k-mesh, 5×5×5 k-mesh for the density and further k-points of its own for the field's response): 19 s on 16 vCPUs (AMD EPYC).", "Together these used 6.6 vCPU-hours."]}}